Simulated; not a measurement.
{"formula": "Zn2In2S5", "space_group": "R3m", "property": "relaxed structure and ground state", "method": {"name": "optB88-vdW", "program": "VASP 6.6.1", "in_general": "The crystal is relaxed with density functional theory in VASP, a plane-wave PAW code, using optB88-vdW, a nonlocal van der Waals functional, with spin. DFT starts from a learned potential's guess (PET-MAD or PET-OMat) where that lies near the starting structure, and from the starting structure too where the guess goes far. A few collinear magnetic orders are tried wherever a moment survives, and the relaxation keeps the starting symmetry unless such an order lowers it. All this is at 0 K, for perfectly ordered crystals, without zero-point energy, spin–orbit coupling or a Hubbard U. VASP gives the energies, forces and stresses, and our own optimiser moves the atoms and the cell, with the stress corrected for the finite cutoff."}, "values": {"volume_Å3_per_atom": 22.55, "density_g_per_cm3": 4.26, "formation_energy_eV_per_atom": -0.673, "band_gap_eV": 0.0, "magnetic_order": "none"}, "structure": {"cell": {"a": 3.906, "c": 46.083}, "sites": [["Zn", "3a", 0, 0, 0], ["Zn", "3a", 0, 0, 0.1694], ["In", "3a", 0, 0, 0.407], ["In", "3a", 0, 0, 0.5853], ["S", "3a", 0, 0, 0.0965], ["S", "3a", 0, 0, 0.2235], ["S", "3a", 0, 0, 0.3522], ["S", "3a", 0, 0, 0.4887], ["S", "3a", 0, 0, 0.9511]], "relaxed_in": "optB88-vdW", "starting_structure": "a calculated one from the Materials Project", "before_relaxation": {"space_group": "R3m", "cell": {"a": 3.922, "c": 46.897}, "sites": [["Zn", "3a", 0, 0, 0], ["Zn", "3a", 0, 0, 0.1711], ["In", "3a", 0, 0, 0.4051], ["In", "3a", 0, 0, 0.5868], ["S", "3a", 0, 0, 0.094], ["S", "3a", 0, 0, 0.2259], ["S", "3a", 0, 0, 0.3517], ["S", "3a", 0, 0, 0.4911], ["S", "3a", 0, 0, 0.9521]]}}, "notes_on_the_results": {"notes": ["Relaxed Zn₂In₂S₅: space group R3m, 9 atoms in the primitive cell, 22.55 Å³ per atom, 4.26 g/cm³", "Neighbours: Zn1 and Zn2 have 4 S at 2.25 to 2.49 Å [ZnS₄ tetrahedron, angles 106 to 113°]. In1 has 4 S (3 at 2.49 and 1 at 2.52 Å) [InS₄ tetrahedron, angles 103 to 115°]. In2 has 6 S (3 at 2.61 and 3 at 2.71 Å) [InS₆ octahedron, angles 85 to 97°]. S1 has 3 In at 2.49 Å. S2 and S5 have 1 Zn at 2.25 to 2.49 Å and 3 In at 2.61 to 2.71 Å. S3 has 3 Zn at 2.42 Å and 1 In at 2.52 Å. S4 has 3 Zn at 2.35 Å. The shortest Zn–Zn distance is 3.91 Å and In–In 3.91 Å.", "The strongest bonds, judged by their lengths, form layers, and the shortest contact between those is Zn–S at 3.36 Å.", "Formation energy: −0.673 eV per atom, from hcp Zn (space group P6_3/mmc), tetragonal In (space group I4/mmm) and orthorhombic S₈ (space group Fddd).", "Magnetism: no moments. No lower state came from starting with parallel spins.", "Band gap (optB88-vdW): none, or under 0.05 eV, as the valence and conduction bands touch or nearly do. The density of states at the Fermi level, averaged over about 0.1 eV, is under 0.02 per eV per atom."]}, "run_times": {"this_calculation": ["VASP, optB88-vdW single point, 3 runs (9 atoms, light settings): from 37 s (25 k-points, spin-polarised) to 1.7 min (128 k-points, spin-polarised) on 16 vCPUs, summing to 3.0 min.", "The learned potential PET-OMat, finite-difference Hessian to precondition DFT's relaxation, 2 runs (9 atoms): 8 to 11 s each on 4 vCPUs (AMD EPYC).", "VASP, optB88-vdW relaxation, 2 runs (9 atoms): 3.7 min (256 k-points, 3 steps) and 6.5 min (121 k-points, 4 steps) on 16 vCPUs.", "VASP, optB88-vdW single point with band energies (9 atoms, 200 k-points, bands at 320 k-points): 5.1 min on 16 vCPUs (AMD EPYC).", "Together these used 4.9 vCPU-hours."]}}